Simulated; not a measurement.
{"formula": "Pd2CuAu", "space_group": "Fm-3m", "property": "band gap", "method": {"name": "HSE06, without phonons or spin–orbit coupling", "program": "dft", "known_error": "In our tests HSE06 closed several narrow gaps, of up to 0.3 eV, and an optical one of 0.75 eV. A zero can also be false where the real crystal has a lower symmetry."}, "caution": "The crystal's structure or ground state is in some doubt; see the notes after the results.", "structure": {"cell": {"a": 6.208}, "sites": [["Pd", "8c", 0.25, 0.25, 0.25], ["Cu", "4a", 0, 0, 0], ["Au", "4b", 0.5, 0.5, 0.5]], "relaxed_in": "r²SCAN", "starting_structure": "a calculated one from the Alexandria database"}, "values": {"band_gap_eV": 0.0, "band_gap_with_spin_orbit_eV": null}, "ground_state": {"method": "r²SCAN", "program": "dft", "energy_above_hull_meV_per_atom": 58, "band_gap_eV": 0.0, "band_gap_with_spin_orbit_eV": 0.0, "magnetic_order": "none"}, "notes_on_the_results": {"notes": ["HSE06 with spin–orbit coupling wasn't run, since so plain a metal would have no gap with it either.", "The remaining notes are on the crystal's structure and ground state.", "Another structure of this formula, one from Alexandria in space group P4/mmm, lies 46 meV per atom below the crystal."]}, "run_times": {"this_property": ["HSE06 single point with band energies (4 atoms, 6×6×6 k-mesh, bands at 9 k-points): 10 s on 16 vCPUs (Intel Xeon)."]}}